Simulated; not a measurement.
{"title": "A matched pair for the selective deposition of Ru: Ru(tmm)(CO)₃, with SiMe₃(NMe₂) as the inhibitor, on Cu(110) and on SiO₂", "precursor": "Ru(tmm)(CO)₃ [tricarbonyl(trimethylenemethane)ruthenium]", "inhibitor": "SiMe₃(NMe₂) [(dimethylamino)trimethylsilane]", "co-reactant": "H₂ [hydrogen]", "series": ["Selective deposition: Ru(tmm)(CO)₃ [tricarbonyl(trimethylenemethane)ruthenium], after SiMe₃(NMe₂) [(dimethylamino)trimethylsilane], on two surfaces. The first is each member in turn, and the second is amorphous SiO₂ with 4.1 OH per nm²"], "method": "Plane-wave PAW DFT, on periodic slabs. Learned potentials quenched any glass and proposed the poses and paths, and r²SCAN+rVV10 refined the lowest, so it gives the structures, bond lengths and charges. The other functionals' energies are single points on those structures, with hybrids only where the slab has a gap. A lower pose or path may exist, and only a few sorts of first reaction were searched. On a layer those were up to three sorts at what is left of the surface, and one attack on the inhibitor.", "known_errors": "Such calculations failed our test of whether they predict a measured selectivity. A kinetic rule, which we fixed beforehand, turned their energies into a call of growth on one surface, on the other, or with no selectivity. It was right for 22 of 50 published cases (44%), where always saying “no selectivity” is right for 25. Of the 25 selective cases it got 6 and had 3 backwards, and it called 9 of the other 25 selective. Where all the functionals agreed it was right for 19 of 38. On 24 further cases it got 11, as does that same guess. This tests the slabs, the energies and that rule together, and says nothing of any one energy's accuracy. The simpler comparisons of rates that are given here weren't tested themselves, and neither they nor the methods' agreement should be read as a forecast of whether or where a film grows. Each surface is one small, ideal patch, which is taken to stay as it is. A rate is that of the most reactive site that was found, however scarce, so a face with few such sites can seem as reactive as one with many. Steps, grain boundaries, dirt, later reactions, the precursor's decomposition in the gas and the growth of nuclei are left out, so a ratio of first steps' rates isn't a film's selectivity. This method's transition states missed our check against measurements: r²SCAN+rVV10 put 18 of 19, mostly of small molecules on silicon and metals, lower against the gas than experiments do, and was off by 0.38 eV on average (76% of their mean size, or 3.7 decades in a rate at 250 °C), and rev-vdW-DF2 by 0.30 eV (59%). A second check judged r²SCAN+rVV10's mean errors by pass marks that we fixed beforehand. Its measurements are mostly of small molecules, and its desorptions mostly of weakly bound ones, near 200 K. The 55 free-energy barriers to desorption from metals were 22% off, mostly too high, which passes, but is no better than guessing one value for all (rev-vdW-DF2 was 30% off, mostly too low, and misses). Without Au and Ag r²SCAN+rVV10's error is 32%, which would miss. The 31 on bare oxides and graphite were 18% off, which passes (rev-vdW-DF2 was 29% off, and misses). The 20 prefactors of desorption were 1.5 decades off, mostly too high, which only just passes, but is no better than guessing one value for all. The 16 free-energy barriers to a first reaction on metals were 26% off, mostly too low, which misses (rev-vdW-DF2 was 26% off, mostly too low, and misses). The 14 free-energy barriers to a layer's decomposition on metals were 51% off, mostly too high, which misses, and is no better than guessing one value for all (rev-vdW-DF2 was 50% off, and misses). The worst was four times too high, in a perfect layer that left its fragments no free site, and 3 more layers gave no value. The 10 chances that a precursor reacts at a collision were 4.2 decades off, too high in 8, which misses, and is no better than guessing one value for all (rev-vdW-DF2 was 4.0 decades off, too high in 8, and misses). About half of those references are our estimates from the dose that saturates a face, whereas the calculation is for its best site. The 12 chances that H₂ or CH₄ reacts at a collision with a metal were 1.6 decades off, too high in 12, which passes (rev-vdW-DF2 was 1.0 decades off, too high in 10, and passes). The 43 full layers' densities were 27% off, which misses. On metals the outcome was right for 42 of 43 molecules that react on heating, and 18 of 27 that leave whole, which misses. Another 5 of its slowest cases hadn't ended. No rate was checked for a precursor of Mo, Ru or Hf, on a native oxide, or for any precursor on a layer. The SiO₂ slab isn't in its lowest form. The values here count from the slab as it was prepared, unless they say otherwise.", "definitions": "Energies are electronic ones, in eV, with no zero-point term. A binding energy, a top and a reaction energy count from the surface and the molecule apart, and are negative where they lie lower. A reaction's top is its highest saddle, or what stands in for one, and its products may lie higher still. Its barrier is that top above the whole molecule's bound state, as it's given. No barrier was searched between that state and the gas or a path's start, so the desorption barrier is taken as the binding's size. A reaction's values are those of the site where its path was followed, and its product may lie lower at another. A table of the fastest reaction's rates takes each method's own fastest at each temperature. But on a layer each reaction's way in from the gas was followed too, and gives the top where it's the harder step. A layer's loss counts from the intact layer, with any co-reactant apart. It's that of one of the better-held molecules, so a weaker one may go sooner, and the last ones later. A method that has no value for it is given r²SCAN+rVV10's in the fates. Those and the uptakes are a freshly dosed layer's, before any co-reactant. A star marks what is bound to the surface, and ·H a molecule or ligand that has taken up a hydrogen.", "rates": {"about": "Rates are by transition-state theory, from each named method's energies on r²SCAN+rVV10's structures, with a value for each temperature. The spread is the range of the methods' logarithms. rev-vdW-DF2 and optB88-vdW are close kin, so their agreement shows little. Gases are ideal, with their translation, rigid rotation, symmetry number and spin. Calculated vibrations are r²SCAN+rVV10's harmonic ones, of the whole molecule and of the surface's light atoms that it engages. A small imaginary one counts as real, and any under 50 cm⁻¹ is raised to that. Estimated vibrations come from a rule of ours, which turns a gas's rigid motions into soft vibrations and is fitted to calculated ones, so their prefactors are only typical ones. On 919 calculated states, most of them outside that fit, it misses the free energy's thermal part by 12% on average (about 13-fold in a rate at 280 °C), and by far more with bulky ligands, so it's shifted to match a like calculated state where there is one. For a bulky precursor that is bonded or reacting on an insulator's layer, that shift instead comes from fits of ours to how tightly its structure is held, made on about 4,000 calculated states. With each face left out in turn, they miss those states' thermal part by 5% on average (about threefold in a rate at 250 °C). They're less sure in the most crowded states, and at a top that is no saddle. On a conductor's layer the same fits are used, and are less sure, since they were made on insulators. They're corrected there by half of their mean miss on the clean face, for that precursor or else for others. Every site is taken to cover 0.2 nm², to match the calculated one, to ignore its neighbours and to trap each molecule that strikes it while it's empty. Desorption follows from that by detailed balance. “At once” marks a constant over kT/h, about 10¹³ s⁻¹, where this theory fails and no spread is given. A reaction's rate is how fast an unreacted site is converted for good, if that were its only reaction. A product can fall back until its by-product leaves, or until a further step uses it up, which is assumed to take a second. Only the time that a site spends unreacted is counted, so a rate can exceed that step's. A layer's group that leaves as a molecule counts as lost only once it's in the gas. An H atom that splits off an arriving molecule on a metal is assumed not to return. The rate includes the wait for a molecule, so it can't exceed the collisions, and methods that all reach that limit may still differ on the barrier. Tunnelling, other conformers and a weakly bound molecule's free gliding are left out, so the spread isn't the whole error. These are single steps on an ideal face, and not rates of growth.", "celsius": [150, 250, 350], "pressures_Pa": {"precursor": 10, "inhibitor": 100, "co-reactant": 100}}, "surfaces": {"Cu(110)": {"is": "bare Cu(110)", "work_function_eV": {"r²SCAN+rVV10": 4.54}}, "SiO₂": {"is": "amorphous SiO₂ with 4.1 OH per nm²", "note": "This is one patch of 1.5 nm² of one glass, whose sites differ from each other and from other patches'. It has strained small rings, and hollows about 5 Å deep.", "its_form_here": "These are the values of another form of the surface, 0.02 eV below the prepared one in r²SCAN+rVV10, to which it relaxed once a molecule was taken off.", "slab's_band_edges_from_the_vacuum_eV": {"r²SCAN+rVV10": {"highest_filled": -7.92, "lowest_empty": -1.73}, "HSE06-D3(BJ)": {"highest_filled": -8.86, "lowest_empty": -1.55}}}}, "precursor_on_the_clean_surfaces": {"Cu(110)": {"cell": "1.08 nm², 72 atoms before the gas, 4×4 k-points and 540 eV", "doubts": ["Some of these results are doubtful; see the notes after them."], "whole_molecule": {"held_by": "6 bonds between its C and the face's Cu and 3 bonds between its Ru and the face's Cu", "shortest_distances_Å": {"its C to the face's Cu": 2.01, "its Ru to the face's Cu": 2.57}, "its_most_stretched_bond": "Ru–C, by 61%", "bader_charge_of_the_bound_molecule_e": -0.92, "binding_energy_eV": {"r²SCAN+rVV10": -2.9, "rev-vdW-DF2": -2.1, "optB88-vdW": -2.06, "spread": "0.84 eV (29%)"}, "vibrations": "calculated", "desorption": {"log10_prefactor_per_second_at_250_C": 18.7, "log10_rate_constant_per_second": {"r²SCAN+rVV10": [-9.2, -4.8], "rev-vdW-DF2": [-6.3, -1.5, 1.7], "optB88-vdW": [-5.9, -1.2, 2.0]}}}, "fastest_reaction_by_r²SCAN+rVV10_at_250_C": {"equation": "Ru(tmm)(CO)₃ → Ru(CO)₃* + tmm*", "doubts": ["Some of these results are doubtful; see the notes after them."], "sort": "scission of its Ru–tmm bond", "lengths_at_its_top_Å": {"Ru–C, parting": 3.82}, "bader_charge_of_the_gas's_atoms_at_its_end_e": -1.07, "reaction_energy_eV": {"r²SCAN+rVV10": -3.29, "rev-vdW-DF2": -2.39, "optB88-vdW": -2.37, "spread": "0.92 eV (28%)"}, "vibrations": "calculated", "notes_on_the_results": {"doubts": ["One of its bonds parts where no saddle was located, so its saddle is that of another stage.", "On its path the molecule comes near its periodic image, so the values include that contact.", "Its reaction energy is that of a lower form of the product, to which no way was calculated."]}}, "other_reactions": [{"equation": "Ru(tmm)(CO)₃ → Ru(tmm)(CO)₂* + CO*", "doubts": ["Some of these results are doubtful; see the notes after them."], "r²SCAN+rVV10": {"reaction_energy_eV": -2.79}, "notes_on_the_results": {"doubts": ["At 250 °C its product mostly falls back.", "Its reaction energy is that of a lower form of the product, to which no way was calculated."]}}, {"equation": "Ru(tmm)(CO)₃ → C₇H₅O₃Ru* + H*, by C–H scission", "r²SCAN+rVV10": {"reaction_energy_eV": -2.16}}], "notes_on_the_results": {"doubts": ["The bound molecule has a bond far longer than in the gas (Ru–C, by 61%), so it's only loosely called whole. Its binding, and the barriers that count from it, are those of a molecule that has already opened or partly come apart."]}}, "SiO₂": {"cell": "1.45 nm², 101 atoms before the gas, 1×1 k-points and 540 eV", "whole_molecule": {"held_by": "1 hydrogen bond between its O and the face's H", "shortest_distances_Å": {"its O to the face's H": 2.04}, "bader_charge_of_the_bound_molecule_e": 0.04, "binding_energy_eV": {"r²SCAN+rVV10": -0.86, "rev-vdW-DF2": -0.73, "optB88-vdW": -1.06, "HSE06-D3(BJ)": -0.93, "ωB97M-V": -0.89, "spread": "0.33 eV (38%)"}, "vibrations": "calculated", "desorption": {"log10_prefactor_per_second_at_250_C": 17.6, "log10_rate_constant_per_second": {"r²SCAN+rVV10": [8.8, 10.5, 11.6], "rev-vdW-DF2": [10.3, 11.7, 12.7], "optB88-vdW": [6.3, 8.5, 9.9], "HSE06-D3(BJ)": [7.9, 9.8, 11.0], "ωB97M-V": [8.4, 10.2, 11.4], "spread": [4.0, 3.2, 2.8]}}}, "fastest_reaction_by_r²SCAN+rVV10_at_250_C": {"equation": "O–H* + Ru(tmm)(CO)₃ → O–Ru(CO)₃(tmm·H)*", "doubts": ["Some of these results are doubtful; see the notes after them."], "sort": "addition of the face's O–H to its tmm ligand and its Ru", "lengths_at_its_top_Å": {"O–H, parting": 1.51, "H–C, forming": 1.3, "Ru–O, forming": 3.41}, "bader_charge_of_the_gas's_atoms_at_its_end_e": 0.73, "reaction_energy_eV": {"r²SCAN+rVV10": -1.23, "rev-vdW-DF2": -1.05, "optB88-vdW": -1.39, "HSE06-D3(BJ)": -1.19, "ωB97M-V": -1.33, "spread": "0.34 eV (28%)"}, "vibrations": "calculated", "log10_prefactor_per_second_at_250_C": 12.0, "notes_on_the_results": {"doubts": ["By r²SCAN+rVV10 at 250 °C its product mostly falls back, so its rate rests on the assumed further step, and would be higher if that is quicker.", "Its reaction energy is that of a lower form of the product, to which no way was calculated."]}}, "other_reactions": [{"equation": "Ru(tmm)(CO)₃ → Ru(tmm)(CO)₂* + CO", "doubts": ["Some of these results are doubtful; see the notes after them."], "r²SCAN+rVV10": {"reaction_energy_with_the_by_product_in_the_gas_eV": 0.93}, "notes_on_the_results": {"doubts": ["Its saddle is very loose, or another motion's."]}}]}}, "inhibitor_on_the_clean_surfaces": {"Cu(110)": {"cell": "1.08 nm², 72 atoms before the gas, 4×4 k-points and 510 eV", "whole_molecule": {"held_by": "1 bond between its N and the face's Cu", "shortest_distances_Å": {"its N to the face's Cu": 2.16}, "its_most_stretched_bond": "Si–N, by 4%", "bader_charge_of_the_bound_molecule_e": 0.0, "binding_energy_eV": {"r²SCAN+rVV10": -1.29, "rev-vdW-DF2": -0.92, "optB88-vdW": -1.04, "spread": "0.37 eV (29%)"}, "vibrations": "calculated", "desorption": {"log10_prefactor_per_second_at_250_C": 18.1, "log10_rate_constant_per_second": {"r²SCAN+rVV10": [3.5, 6.3, 8.1], "rev-vdW-DF2": [7.9, 9.9], "optB88-vdW": [6.5, 8.8, 10.2]}}}, "fastest_reaction_by_r²SCAN+rVV10_at_250_C": {"equation": "SiMe₃(NMe₂) → C₅H₁₄NSi* + H*, by C–H scission", "doubts": ["Some of these results are doubtful; see the notes after them."], "sort": "scission of one of its C–H bonds", "lengths_at_its_top_Å": {"C–H, parting": 1.67}, "bader_charge_of_the_gas's_atoms_at_its_end_e": -0.67, "reaction_energy_eV": {"r²SCAN+rVV10": -1.37, "rev-vdW-DF2": -0.79, "optB88-vdW": -0.83, "spread": "0.58 eV (42%)"}, "vibrations": "calculated", "log10_prefactor_per_second_at_250_C": 12.0, "notes_on_the_results": {"doubts": ["By r²SCAN+rVV10 at 250 °C its H could return within a second, so its rate holds only if that H is carried off.", "Its reaction energy is that of a lower form of the product, to which no way was calculated."]}}, "other_reactions": [{"equation": "SiMe₃(NMe₂) → SiMe₃* + NMe₂*", "doubts": ["Some of these results are doubtful; see the notes after them."], "r²SCAN+rVV10": {"reaction_energy_eV": -1.12}, "notes_on_the_results": {"doubts": ["At 250 °C its product mostly falls back.", "Another proposed path, which might be lower, came to nothing in DFT."]}}]}, "SiO₂": {"cell": "1.45 nm², 101 atoms before the gas, 1×1 k-points and 540 eV", "whole_molecule": {"held_by": "1 hydrogen bond between its N and the face's H", "shortest_distances_Å": {"its N to the face's H": 1.61}, "its_most_stretched_bond": "Si–N, by 3%", "bader_charge_of_the_bound_molecule_e": 0.12, "binding_energy_eV": {"r²SCAN+rVV10": -1.08, "rev-vdW-DF2": -1.06, "optB88-vdW": -1.3, "HSE06-D3(BJ)": -1.18, "ωB97M-V": -1.06, "spread": "0.24 eV (22%)"}, "vibrations": "calculated", "desorption": {"log10_prefactor_per_second_at_250_C": 18.4, "log10_rate_constant_per_second": {"r²SCAN+rVV10": [6.5, 8.8, 10.3], "rev-vdW-DF2": [6.8, 9.0, 10.5], "optB88-vdW": [4.0, 6.7, 8.6], "HSE06-D3(BJ)": [5.4, 7.9, 9.6], "ωB97M-V": [6.9, 9.1, 10.6], "spread": [2.9, 2.4, 2.0]}}}, "fastest_reaction_by_r²SCAN+rVV10_at_250_C": {"equation": "O–H* + SiMe₃(NMe₂) → O–SiMe₃* + HNMe₂", "doubts": ["Some of these results are doubtful; see the notes after them."], "sort": "exchange of its NMe₂ with the face's O–H", "lengths_at_its_top_Å": {"O–H, parting": 2.16, "H–N, forming": 1.02, "Si–O, forming": 1.93}, "reaction_energy_with_the_by_product_in_the_gas_eV": {"r²SCAN+rVV10": -0.99, "rev-vdW-DF2": -0.92, "optB88-vdW": -1.02, "HSE06-D3(BJ)": -1.01, "ωB97M-V": -1.0, "spread": "0.10 eV (10%)"}, "desorption_barrier_of_the_by_product_eV": {"r²SCAN+rVV10": 0.51, "rev-vdW-DF2": 0.47, "optB88-vdW": 0.66, "HSE06-D3(BJ)": 0.54, "ωB97M-V": 0.54, "spread": "0.19 eV (37%)"}, "vibrations": "calculated", "log10_prefactor_per_second_at_250_C": 12.1, "notes_on_the_results": {"doubts": ["An approximate top stands in for its transition state, so its rate is rough.", "Its top is a saddle that a separate search of ours found, and wasn't converged again here."]}}}}, "inhibitor_layers": {"Cu(110)": {"form": "a layer of SiC₅H₁₄N from SiMe₃(NMe₂), held by C–Cu and N–Cu bonds (SiMe₃(NMe₂) → SiC₅H₁₄N* + ½ H₂)", "molecules_in_the_cell": 2, "molecules_per_nm2": 1.9, "height_Å": 5.2, "bonds_to_the_face": {"C–Cu": {"for_each_molecule": 1.5, "mean_Å": 2.09}, "N–Cu": {"for_each_molecule": 1.0, "mean_Å": 2.1}}, "share_of_the_face_hidden_from_above": 0.78, "widest_opening_from_above_Å": 2.9, "widest_opening_with_one_missing_Å": 6.5, "energy_of_adding_the_first_eV": {"r²SCAN+rVV10": -1.01, "rev-vdW-DF2": -0.56, "optB88-vdW": -0.63, "spread": "0.45 eV (45%)"}, "loss_by_heat": {"equation": "C₅H₁₄NSi* → CH₂* + C₄H₁₂NSi*", "doubts": ["Only the scission of one of each molecule's Si–C bonds was searched. Its other bonds may part far sooner.", "Some of these results are doubtful; see the notes after them."], "reaction_energy_eV": {"r²SCAN+rVV10": 1.19, "rev-vdW-DF2": 1.17, "optB88-vdW": 1.27, "spread": "0.10 eV (8%)"}, "vibrations": "calculated and estimated", "log10_rate_of_crossing_its_top_per_molecule_per_second": {"r²SCAN+rVV10": [-2.9, 0.2, 2.4], "rev-vdW-DF2": [-2.3, 0.7, 2.8], "optB88-vdW": [-3.0, 0.2, 2.3], "spread": [0.7, 0.5, 0.5]}, "notes_on_the_results": {"doubts": ["By r²SCAN+rVV10 at 250 °C its product mostly falls back, so its rate of crossing is an upper limit on its decomposing by this path.", "Its saddle is very loose, or another motion's.", "In C₅H₁₄NSi* → CH₂* + C₄H₁₂NSi* nothing was followed to the gas. Its products lie where the path ended, which may be far above their lowest places. So the molecule may decompose nearly as fast as it crosses that top."]}}}, "SiO₂": {"form": "a layer of SiC₃H₉ from SiMe₃(NMe₂), held by Si–O bonds, in place of some of the face's H (SiMe₃(NMe₂) + H* → SiC₃H₉* + C₂H₇N)", "molecules_in_the_cell": 4, "molecules_per_nm2": 2.8, "height_Å": 3.1, "bonds_to_the_face": {"Si–O": {"for_each_molecule": 1.0, "mean_Å": 1.67}}, "share_of_the_face_hidden_from_above": 0.79, "widest_opening_from_above_Å": 3.2, "widest_opening_with_one_missing_Å": 5.1, "face's_protons_left_in_the_cell": {"O–H": 2}, "energy_of_adding_the_first_eV": {"r²SCAN+rVV10": -1.06, "rev-vdW-DF2": -0.97, "optB88-vdW": -1.11, "HSE06-D3(BJ)": -1.12, "ωB97M-V": -1.06, "spread": "0.15 eV (14%)"}, "loss_by_heat": {"equation": "C₃H₉OSi* + H* → C₃H₁₀OSi", "doubts": ["Some of these results are doubtful; see the notes after them."], "reaction_energy_with_the_by_product_in_the_gas_eV": {"r²SCAN+rVV10": 2.16, "rev-vdW-DF2": 1.95, "optB88-vdW": 2.21, "HSE06-D3(BJ)": 2.31, "ωB97M-V": 2.17, "spread": "0.36 eV (17%)"}, "vibrations": "calculated and estimated", "log10_rate_per_molecule_per_second": {"r²SCAN+rVV10": [-5.6, -1.4, 1.1], "rev-vdW-DF2": [-3.7, -0.4, 1.9], "optB88-vdW": [-6.0, -1.5, 1.2], "HSE06-D3(BJ)": [-7.2, -2.5, 0.2], "ωB97M-V": [-5.7, -1.7, 0.8], "spread": [3.5, 2.1, 1.7]}, "notes_on_the_results": {"doubts": ["Its top has no imaginary vibration among the atoms that were moved, so it's very flat, or needs more of the face to move.", "A path with a saddle 0.28 eV lower was passed over, for its poorer product or its other stages.", "The step C₃H₉OSi* + H* → C₃H₁₀OSi uses up a cell's 2 remaining acidic H, so by itself it can take at most 2 of its 4 molecules, and only thins the layer.", "The layer is crowded, in that its weakest molecule gains 0.4 eV less than a lone one in r²SCAN+rVV10. Any one molecule's loss can relieve that, so a fast loss may only thin the layer."]}}, "loss_by_H₂": {"equation": "C₃H₉Si* + H₂ → C₃H₁₀Si + H*", "doubts": ["Some of these results are doubtful; see the notes after them."], "reaction_energy_with_the_by_product_in_the_gas_eV": {"rev-vdW-DF2": 1.13, "optB88-vdW": 1.4, "HSE06-D3(BJ)": 1.21, "ωB97M-V": 1.29}, "vibrations": "calculated", "log10_rate_per_molecule_per_second": {"rev-vdW-DF2": [-24.9, -15.7], "optB88-vdW": [-25.6, -20.0, -16.1], "HSE06-D3(BJ)": [-25.7, -16.2], "ωB97M-V": [-27.4, -21.4, -17.4]}, "notes_on_the_results": {"doubts": ["The layer is crowded, in that its weakest molecule gains 0.4 eV less than a lone one in r²SCAN+rVV10. Any one molecule's loss can relieve that, so a fast loss may only thin the layer."]}}}}, "precursor_on_a_full_layer": {"Cu(110)": {"note": "These take the layer as given, though r²SCAN+rVV10 doesn't show it to stay at 250 or 350 °C.", "cell": "1.08 nm², with 114 atoms in the slab and its layer, 2×2 k-points and a cutoff of 540 eV", "not_searched": ["No attack on the inhibitor was searched, since none of the usual sorts suits it and this precursor.", "The clean face's reaction Ru(tmm)(CO)₃ → C₇H₅O₃Ru* + H*, by C–H scission wasn't searched here."], "whole_molecule": {"held_by": "no bond or hydrogen bond, going by distances", "shortest_distances_Å": {"its O to the face's Cu": 3.18}, "height_of_its_Ru_above_the_undisturbed_layer's_highest_heavy_atom_Å": 1.1, "bader_charge_of_the_bound_molecule_e": -0.04, "binding_energy_eV": {"r²SCAN+rVV10": -0.64, "rev-vdW-DF2": -0.54, "optB88-vdW": -0.82, "spread": "0.28 eV (44%)"}, "vibrations": "estimated", "desorption": {"log10_prefactor_per_second_at_250_C": 17.6, "log10_rate_constant_per_second": {"r²SCAN+rVV10": [12.4, "at once"], "rev-vdW-DF2": [12.4, "at once", "at once"], "optB88-vdW": [9.2, 10.8, 11.9]}}}}, "SiO₂": {"note": "These take the layer as given, though r²SCAN+rVV10 doesn't show it to stay at 350 °C.", "cell": "1.45 nm², with 149 atoms in the slab and its layer, 1×1 k-points and a cutoff of 540 eV", "not_searched": ["No attack on the inhibitor was searched, since none of the usual sorts suits it and this precursor."], "whole_molecule": {"held_by": "no bond or hydrogen bond, going by distances", "shortest_distances_Å": {"its O to the face's Si": 3.42}, "height_of_its_Ru_above_the_undisturbed_layer's_highest_heavy_atom_Å": 1.5, "bader_charge_of_the_bound_molecule_e": -0.02, "binding_energy_eV": {"r²SCAN+rVV10": -0.53, "rev-vdW-DF2": -0.45, "optB88-vdW": -0.72, "HSE06-D3(BJ)": -0.57, "ωB97M-V": -0.59, "spread": "0.27 eV (51%)"}, "vibrations": "estimated", "desorption": {"log10_rate_constant_per_second": {"r²SCAN+rVV10": [12.6, "at once", "at once"], "rev-vdW-DF2": ["at once", "at once", "at once"], "optB88-vdW": [10.3, 11.7, 12.6], "HSE06-D3(BJ)": [12.1, "at once", "at once"], "ωB97M-V": [11.8, 12.9, "at once"]}}}, "other_reactions": [{"equation": "O–H* + Ru(tmm)(CO)₃ → O–Ru(CO)₃(tmm·H)*", "doubts": ["Some of these results are doubtful; see the notes after them."], "r²SCAN+rVV10": {"reaction_energy_eV": 1.49}, "notes_on_the_results": {"doubts": ["At 250 °C its product mostly falls back.", "Its saddle wasn't followed down to the reactants and the products."]}}]}}, "precursor_on_a_layer_with_one_molecule_missing": {"Cu(110)": {"note": "These take the layer as given, though r²SCAN+rVV10 doesn't show it to stay at 250 or 350 °C.", "cell": "1.08 nm², with 93 atoms in the slab and its layer, 2×2 k-points and a cutoff of 540 eV", "not_searched": ["No further reaction was searched, since in the learned potential the precursor reacts freely with the face itself."], "whole_molecule": {"held_by": "bonding of its C to the face's Cu, bonding of its Ru to the face's Cu and bonding of its O to the face's Cu", "shortest_distances_Å": {"its C to the face's Cu": 1.96}, "height_of_its_Ru_above_the_undisturbed_layer's_highest_heavy_atom_Å": -2.6, "bader_charge_of_the_bound_molecule_e": -1.01, "binding_energy_eV": {"r²SCAN+rVV10": -2.18, "rev-vdW-DF2": -1.43, "optB88-vdW": -1.46, "spread": "0.75 eV (34%)"}, "vibrations": "estimated", "desorption": {"log10_prefactor_per_second_at_250_C": 18.5, "log10_rate_constant_per_second": {"r²SCAN+rVV10": [-6.9, -2.0, 1.3], "rev-vdW-DF2": [2.1, 5.3, 7.4], "optB88-vdW": [1.7, 4.9, 7.1], "spread": [9.0, 7.3, 6.1]}}}}, "SiO₂": {"note": "These take the layer as given, though r²SCAN+rVV10 doesn't show it to stay at 350 °C.", "cell": "1.45 nm², with 137 atoms in the slab and its layer, 1×1 k-points and a cutoff of 540 eV", "not_searched": ["No attack on the inhibitor was searched, since none of the usual sorts suits it and this precursor."], "whole_molecule": {"held_by": "no bond or hydrogen bond, going by distances", "shortest_distances_Å": {"its H to the face's Si": 3.04}, "height_of_its_Ru_above_the_undisturbed_layer's_highest_heavy_atom_Å": 0.5, "bader_charge_of_the_bound_molecule_e": -0.01, "binding_energy_eV": {"r²SCAN+rVV10": -0.66, "rev-vdW-DF2": -0.52, "optB88-vdW": -0.85, "HSE06-D3(BJ)": -0.64, "ωB97M-V": -0.72, "spread": "0.33 eV (50%)"}, "vibrations": "estimated", "desorption": {"log10_prefactor_per_second_at_250_C": 17.6, "log10_rate_constant_per_second": {"r²SCAN+rVV10": [11.0, 12.3, "at once"], "rev-vdW-DF2": [12.6, "at once", "at once"], "optB88-vdW": [8.8, 10.5, 11.6], "HSE06-D3(BJ)": [12.4, "at once"], "ωB97M-V": [10.4, 11.8, 12.7]}}}, "fastest_reaction_by_r²SCAN+rVV10_at_250_C": {"equation": "O–H* + Ru(tmm)(CO)₃ → O–Ru(CO)₃(tmm·H)*", "doubts": ["Some of these results are doubtful; see the notes after them."], "sort": "addition of the face's O–H to its tmm ligand and its Ru", "lengths_at_its_top_Å": {"O–H, parting": 1.6, "H–C, forming": 1.22, "Ru–O, forming": 3.1}, "reaction_energy_eV": {"rev-vdW-DF2": 0.03, "optB88-vdW": -0.38, "HSE06-D3(BJ)": -0.05, "ωB97M-V": -0.35}, "vibrations": "estimated", "log10_prefactor_per_second_at_250_C": 12.5, "notes_on_the_results": {"doubts": ["By r²SCAN+rVV10 at 250 °C its product mostly falls back, so its rate rests on the assumed further step, and would be higher if that is quicker."]}}, "other_reactions": [{"equation": "Ru(tmm)(CO)₃ → Ru(tmm)(CO)₂* + CO", "r²SCAN+rVV10": {"reaction_energy_with_the_by_product_in_the_gas_eV": 1.1}}]}}, "comparison": {"about": "These are calculated steps on ideal slabs, and no forecast of whether or where a film grows, even where the methods agree. A rule that we built on such steps called 22 of 50 published cases of selective deposition rightly (44%), where always saying “no selectivity” gets 25. What follows comes from the same states as the rates above. The precursor's uptake is how often an empty site gains it for at least a second. Where the bound molecule stays that long, every collision is assumed to count, less any that a calculated saddle before that state turns back. Otherwise it's the collisions times the chance of its likeliest reaction that leaves its central atom there. It has a range where a product can fall back or carry that atom off, or where the whole molecule, if it ignored its neighbours, would fill most sites but leaves within a second, as the further step that uses that state up takes a second or no time. Where r²SCAN+rVV10 has a by-product leave within that second, its calculated exit is the further step, and gives no range. By our own criterion the inhibitor stays where a lone molecule takes the layer's form within 100 s at 100 Pa, and then can't return to the gas within a second. A form that loses an H to a metal, or an acidic one to a bare metallic nitride's N or a metal's adsorbed O (whose hop to the metal is assumed), stays instead unless it's over 0.2 eV uphill in free energy, with that H adsorbed or gone as H₂ at 0.1 Pa, and always where we lack the H's energy. The layer is then taken to be complete, unless heat removes one of its molecules, or takes one over the top of a scission on a metal (other than a β hydrogen's), within a second, which may only thin it, and the precursor then has no rate. Nor has it where a form that wouldn't last crosses such a top, or loses one of two fragments other than H, sooner than it returns to the gas. Otherwise, where no form stays the surface is taken to be clean, though a few molecules may still break there, and where only another form does, whose layer wasn't calculated, the precursor has no rate. A layer is full by our own cut-off on what a further molecule gains, and a missing molecule's site is as it was before the inhibitor came. Further bonds, cross-links and reactions of a molecule's leftover ligands are left out, and only a few sorts of loss were searched. A form that has given off a by-product is assumed not to return, though on a hydroxylated oxide it might, by taking a neighbouring OH's proton.", "the_inhibitor's_fate": {"Cu(110)": {"note": "These leave out a possible way of decomposing, which wasn't searched.", "r²SCAN+rVV10": ["stays", "may decompose", "thins or decomposes"], "rev-vdW-DF2": ["stays", "may decompose", "doesn't stay"], "optB88-vdW": ["stays", "may decompose", "thins or decomposes"]}, "SiO₂": {"r²SCAN+rVV10": ["stays", "stays", "is thinned by heat"], "rev-vdW-DF2": ["stays", "stays", "is thinned by heat"], "optB88-vdW": ["stays", "stays", "is thinned by heat"], "HSE06-D3(BJ)": ["stays", "stays", "is thinned by heat"], "ωB97M-V": ["stays", "stays", "is thinned by heat"]}}, "log10_of_the_precursor's_uptake_on_Cu(110)_over_that_on_SiO₂": {"without the inhibitor": {"r²SCAN+rVV10": [7.6, 8.0, "7.0 to 9.6"], "rev-vdW-DF2": [8.5, "7.9 to 9.6", "7.5 to 11.0"], "optB88-vdW": [4.5, "4.7 to 6.4", "4.8 to 8.3"], "spread": [4.0, 3.3, 2.7]}}, "at_250_C": {"the inhibitor": "By r²SCAN+rVV10, on Cu(110) the inhibitor may decompose, and on SiO₂ it stays. On Cu(110) the layer's form lasts only if the H that it loses is carried off. On Cu(110) heat breaks up a better-held molecule of the layer in very roughly 10^0 s (C₅H₁₄NSi* → CH₂* + C₄H₁₂NSi*, +1.2 eV), though its fragments lie so high, where its path ended, that they would nearly always rejoin. What that leaves can differ from the calculated gap. On SiO₂ the inhibitor's own barrier is rough, as its top is no saddle. On SiO₂ heat removes a better-held molecule of the layer in very roughly 10^1 s (C₃H₉OSi* + H* → C₃H₁₀OSi, +2.2 eV), but that uses up the acidic H, and so only thins it. What that leaves can differ from the calculated gap. On SiO₂ one more molecule would still lower the free energy, by about 0.5 eV. On SiO₂ our full layer is denser than most measured trimethylsilyl layers on silica, so a real one may block far less.", "without the inhibitor": "By r²SCAN+rVV10, on Cu(110) the precursor binds by 2.9 eV and stays, and is assumed to be taken up at every collision, which is an upper limit, as any barrier on its way in is left out. On Cu(110) its bound state already has a bond far longer than in the gas, and so is partly reacted. On SiO₂ the precursor is taken up by reacting (O–H* + Ru(tmm)(CO)₃ → O–Ru(CO)₃(tmm·H)*), at about 10^-4 s⁻¹. Its calculated uptake is at least tenfold faster on Cu(110) by all 3 methods."}}}